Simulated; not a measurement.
{"formula": "Ca6Ag16P", "space_group": "Im-3m", "property": "electric field gradients and quadrupole couplings", "method": {"name": "r²SCAN", "program": "dft", "known_error": "In our tests on 74 crystals, 83 quadrupole couplings of various elements lay typically 10% from the measured ones, and within 25% four times in five, though small ones can be far off."}, "notes": ["The gradients are for atoms at rest. Vzz is the tensor's principal value of largest size. A coupling is the size of eQVzz/h, for the isotope's tabulated quadrupole moment Q (Stone, IAEA, INDC(NDS)-0833, 2021). A site's number counts its element's sites in the structure's order."], "caution": "Some of these results are doubtful; see the notes after them.", "values": {"sites": {"Ca": {"Vzz_1e21_V_per_m2": -2.94, "asymmetry": 0.0, "Vzz_axis": "along ⟨100⟩ (towards a neighbouring P)", "isotope": "43Ca", "quadrupole_coupling_size_MHz": 2.9, "highest_NQR_line_MHz": 0.621}, "Ag1": {"Vzz_1e21_V_per_m2": 12.5, "asymmetry": 0.0}, "Ag2": {"Vzz_1e21_V_per_m2": 9.08, "asymmetry": 0.33}, "P": {"Vzz_1e21_V_per_m2": 0.0}}}, "structure": {"cell": {"a": 9.953}, "sites": [["Ca", "12e", 0.2817, 0, 0], ["Ag", "8c", 0.25, 0.25, 0.25], ["Ag", "24h", 0, 0.3404, 0.3404], ["P", "2a", 0, 0, 0]], "relaxed_in": "r²SCAN", "starting_structure": "a guess, made by putting other elements into another crystal's structure, and relaxing or resizing it with learned potentials"}, "ground_state": {"method": "r²SCAN", "program": "dft", "energy_above_hull_meV_per_atom": 0, "magnetic_order": "none"}, "notes_on_the_results": {"notes": ["Among the atoms of Ca, Vzz lies along 3 different directions.", "At Ag1 and Ag2, a coarser mesh of k-points may change the gradient by up to a quarter, or by 0.04 × 10²¹ V/m² where it is small."]}, "run_times": {"this_property": ["r²SCAN single point with electric field gradients (23 atoms, 8×8×8 k-mesh): 24 s on 16 vCPUs (Intel Xeon).", "r²SCAN single point with electric field gradients (23 atoms, 6×6×6 k-mesh): 55 s on 4 vCPUs (Intel Xeon).", "Together these used 10 vCPU-minutes."]}}